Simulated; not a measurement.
{"material": "amorphous Si₄₀Al₃₀P₃₀ oxide", "nominal_atomic_percent": {"Al": 10.0, "O": 66.67, "P": 10.0, "Si": 13.33}, "how_its_cells_were_made": "The learned potential PET-MAD-S 1.6 cooled 6 melts of about 100 atoms (starting temperature 3900 to 4400 K) at 87 to 96 K/ps, with its pressure corrected to DFT's, to 45% of their starting temperature, and then to 300 K in a few ps. VASP, in r²SCAN+rVV10 without spin, then relaxed each glass's atoms and volume at 0 K. Springs kept the hot anions from pairing. So fast a quench leaves more disorder than a real glass has, and the composition may really crystallise or unmix.", "cell": "Number 3 of 6. One cell's values scatter about the glass's.", "atoms_in_the_cell": {"Al": 10, "O": 68, "P": 10, "Si": 14}, "structure": {"method": "A learned potential's quench, last relaxed in r²SCAN+rVV10 by our DFT code.", "cubic_cell_side_angstrom": 11.241, "positions_angstrom": {"Al": [[7.69, 6.25, 1.47], [5.78, 9.31, 3.94], [0.42, 9.83, 11.11], [4.46, 7.1, 9.03], [2.31, 10.66, 4.7], [0.32, 9.97, 2.94], [3.31, 3.59, 1.18], [10.16, 2.71, 1.74], [4.41, 0.22, 8.3], [0.12, 1.23, 6.38]], "O": [[5.18, 4.52, 4.19], [1.79, 5.37, 6.75], [10.46, 0.6, 7.84], [0.28, 2.83, 0.68], [6.41, 11.09, 11.22], [5.53, 7.96, 10.15], [4.18, 8.72, 3.67], [5.88, 3.86, 6.66], [2.32, 4.75, 1.9], [3.32, 9.67, 5.89], [11.1, 9.43, 1.41], [5.49, 2.05, 4.86], [1.35, 0.25, 0.23], [4.46, 0.85, 6.68], [10.5, 10.22, 9.8], [7.34, 7.74, 0.61], [1.95, 8.11, 7.25], [10.14, 10.53, 3.87], [7.07, 3.41, 3.01], [10.64, 1.46, 2.87], [1.47, 8.72, 10.36], [1.11, 0.07, 5.69], [8.57, 2.15, 1.24], [9.89, 5.48, 4.86], [4.0, 10.95, 1.2], [2.79, 2.0, 1.49], [5.22, 5.7, 8.42], [0.99, 2.74, 6.55], [0.13, 7.21, 5.85], [6.08, 1.23, 2.07], [7.69, 9.28, 9.95], [8.98, 6.54, 2.55], [9.95, 1.4, 5.31], [8.25, 1.02, 3.58], [7.72, 5.06, 0.16], [6.34, 5.76, 2.46], [7.52, 4.53, 8.61], [1.53, 9.08, 3.99], [8.97, 7.56, 5.91], [3.36, 3.54, 5.72], [0.35, 6.72, 9.04], [7.73, 6.9, 9.52], [1.75, 11.11, 2.78], [0.37, 4.17, 8.66], [3.02, 3.57, 8.21], [3.46, 3.66, 10.65], [3.68, 0.49, 4.31], [7.01, 6.17, 6.45], [4.07, 1.6, 9.34], [10.0, 5.74, 7.36], [0.33, 6.19, 2.91], [10.5, 1.39, 10.19], [5.88, 10.78, 5.0], [5.98, 10.93, 8.67], [2.95, 6.67, 9.72], [6.77, 8.07, 4.8], [2.51, 7.35, 2.23], [2.64, 6.94, 4.89], [9.72, 5.29, 9.79], [4.94, 3.81, 1.78], [1.7, 2.12, 9.71], [4.36, 8.16, 7.61], [6.2, 9.87, 2.35], [1.0, 6.37, 0.29], [7.14, 8.6, 7.29], [9.95, 4.1, 2.68], [8.43, 0.37, 9.35], [3.13, 10.21, 8.31]], "P": [[4.88, 0.65, 5.23], [3.1, 2.76, 9.5], [9.98, 0.28, 9.22], [5.87, 4.37, 2.81], [3.21, 9.09, 7.26], [10.05, 6.48, 5.99], [7.02, 7.97, 10.4], [7.32, 7.69, 6.17], [9.77, 0.78, 3.93], [10.85, 5.4, 8.75]], "Si": [[0.69, 1.71, 10.9], [5.65, 11.03, 1.42], [2.58, 0.44, 1.52], [1.72, 6.87, 6.19], [1.52, 7.15, 10.21], [6.38, 5.1, 7.57], [10.09, 5.59, 3.15], [7.06, 10.78, 9.79], [7.5, 1.91, 2.39], [2.16, 3.77, 6.81], [4.93, 3.48, 5.43], [2.77, 8.02, 3.66], [1.53, 6.12, 1.81], [8.09, 5.33, 9.88]]}}, "density": {"method": "The volume that VASP's r²SCAN+rVV10 gave after the learned potential's quench.", "known_error": "It was 4% from the measured density (root mean square) in 45 oxide glasses and dense films.", "g_per_cm3": 2.41}, "thermal_conductivity": {"method": "Calculated by the harmonic theory of Allen and Feldman, in r²SCAN+rVV10 without spin, by our plane-wave PAW DFT code. That relaxed the cell's atoms again at its volume, to 0.003 eV/Å, and found its force constants by perturbation theory, at 500 eV and Γ. They were interpolated to 4×4×4 wavevectors, with the long-ranged forces of the Born charges. A mode's diffusivity sums its couplings to the others by the heat flux, and we gave that sum's delta function a Gaussian's standard deviation of 1.5 meV, which is four spacings of the lower half of the modes. The modes have Bose–Einstein statistics, and the structure is frozen at every temperature. Anharmonicity, the long free paths of sound waves, any electrons' heat and a film's interfaces are left out.", "known_error": "It usually reads low, and it failed its check on films. For about 55 bulk oxide glasses at room temperature, it gave a median 0.8 of the measured value, and 0.65 to 1.1 for eight in ten. About a quarter of those were measured as diffusivities, which we multiplied by our own heat capacities. For 19 oxide and nitride films the median was 0.8 too, but that range was 0.5 to 1.6, and it predicted the changes between one laboratory's films no better than assuming none. In–Zn and In–Ga–Zn oxides read 0.45 to 0.75, and no oxide of Hf or Zr could be checked. Other temperatures are nearly unchecked, and the cold values can be much lower still, as Si₃N₄'s was at 100 K.", "at_300_k_w_per_m_k": 0.867, "along_x_y_and_z_at_300_k_w_per_m_k": [0.959, 0.718, 0.925], "by_temperature_w_per_m_k": {"100 K": 0.452, "150 K": 0.615, "200 K": 0.726, "250 K": 0.807, "300 K": 0.867, "400 K": 0.951, "500 K": 1.0, "600 K": 1.04}}, "dielectric_response": {"method": "Perturbation theory in r²SCAN+rVV10 by our DFT code, on a shifted 2×2×2 mesh, with the ions' part from the harmonic modes at Γ. One soft mode can dominate that part in a cell.", "known_error": "These weren't themselves checked against measurements. In 356 oxide cells both constants were a median 2% above those of a method in VASP, whose static constant erred by about 25% against measured oxides. That one was 1.6 to 1.8 times too high for five of nine films with much La or Zr, and only 0.4 to 0.6 of the four highest measured constants, those of Nb₂O₅, SrTa₂O₆, LaLuO₃ and a bismuth borate.", "electronic_dielectric_constant": 2.26, "static_dielectric_constant": 4.42, "mean_born_charges_e": {"Al": 2.74, "O": -1.6, "P": 3.54, "Si": 3.26}}, "run_times": ["r²SCAN+rVV10 relaxation, perturbation theory with a field and Allen–Feldman sums in our DFT code (102 atoms): 430 s on 16 vCPUs (AMD EPYC)."]}